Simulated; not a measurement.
{"material": "AlN with Sc on 4.17% of the cation sites, stress-free", "series": ["AlN with 2 X on cation sites, in a cell of 48 formula units, stress-free: the element X changes", "AlN with n Sc on cation sites, in a cell of 48 formula units, stress-free: the number n changes"], "method": "Plane-wave PAW DFT in our DFT code, with static nuclei, in a neutral periodic cell of 48 formula units, Al46Sc2N48. Structures were searched with the learned potential PET-MAD, which also proposed the steps, and relaxed on r²SCAN+rVV10's forces at the k-point (¼, ¼, ¼). Values in r²SCAN, PBEsol and LDA are each relaxed again in that functional, on its own lattice, and HSE06's are single points on the r²SCAN+rVV10 structures. Energies, gaps and charges are taken on four k-points that include Γ, after a search for lower electronic states, which also tries spin in the main method, and in the others if the gap is narrow. A gap is between the last filled and the first empty level there, a defect's included. The smooth cutoff is centred at 570 eV, or 510 eV in HSE06. The cell's size and c/a are free, and it keeps its hexagonal or cubic shape. The cations are in one fixed quasi-random arrangement. Coordinations are Hoppe's effective ones, with their weighted bond lengths. The layered structure is the wurtzite's own cell, relaxed with each column's mean buckling held at zero, so it needn't be a minimum. Rock salt and zinc blende have a quasi-random arrangement of their own. Two cells' levels are lined up by the mean electrostatic potential at their N atoms. There is no vibrational, surface or interface energy.", "known_errors": ["The checks against measurements give mean differences, for r²SCAN+rVV10 unless another method is named. Our marks were set beforehand. A value's is in brackets, and changes between compositions or stresses have to be within 50% of their size, with 80% going the right way.", "The lattice constant a, against AlScN and GaScN films: 0.8% off on 13 values (mark 1%); the changes are 31% off; 9 of 9 go the right way. This met our marks.", "The ratio c/a, against AlScN, AlBN, GaScN and ZnMgO films: 0.9% off on 20 values (mark 1.5%); the changes are 33% off; 12 of 12 go the right way. This met our marks.", "The HSE06 gap, against AlScN, AlBN, AlYN and ZnMgO films: 12% off on 13 values (mark 10%); the changes are 39% off; 7 of 8 go the right way. This missed our marks.", "The dopant's share past which rock salt is lower than wurtzite, against where it first appears in films: 33% off on 4 values (mark 25%). This missed our marks. It's 49% against 35 to 40% in AlScN, 37% against 58% in ZnMgO, and 19% against 30% in AlCrN.", "Other dopants weren't checked, nor the effects of vacancies or strain.", "VASP's r²SCAN+rVV10 differs by 1% on 7 energies (of 339 meV per formula unit on average).", "In undoped crystals, on 33 energies (of 350 meV per formula unit on average), the differences from the RPA are 3% for r²SCAN+rVV10, 5% for r²SCAN, 9% for PBEsol, 6% for LDA and 4% for HSE06.", "A doped cell's stress-free phases are searched twice, the second time harder. So a lower form may remain.", "Another quasi-random arrangement of the dopants changed 36 energies between phases by 5% on average, and 27 meV per formula unit at most."], "energy_over_the_wurtzite_phase_meV_per_formula_unit": {"layered hexagonal (held flat)": {"r²SCAN+rVV10": 196.0, "r²SCAN": 206.2, "PBEsol": 161.7, "LDA": 157.0, "HSE06": 194.3, "methods_agree_on_the_sign": "yes"}, "rock salt": {"r²SCAN+rVV10": 278.0, "r²SCAN": 320.0, "PBEsol": 186.0, "LDA": 170.3, "HSE06": 269.3, "methods_agree_on_the_sign": "yes"}, "zinc blende": {"r²SCAN+rVV10": 54.3, "r²SCAN": 54.5, "PBEsol": 50.4, "LDA": 51.2, "HSE06": 58.6, "methods_agree_on_the_sign": "yes"}}, "lowest_of_these": {"r²SCAN+rVV10": "wurtzite", "r²SCAN": "wurtzite", "PBEsol": "wurtzite", "LDA": "wurtzite", "HSE06": "wurtzite"}, "changes": {"from": "AlN, stress-free", "the layered hexagonal (held flat) phase's energy over the wurtzite phase's, in meV per formula unit": {"r²SCAN+rVV10": -21.4, "r²SCAN": -21.2, "PBEsol": -23.0, "LDA": -24.2, "HSE06": -21.6, "methods_agree_on_the_sign": "yes"}, "the rock salt phase's energy over the wurtzite phase's, in meV per formula unit": {"r²SCAN+rVV10": -22.9, "r²SCAN": -22.2, "PBEsol": -22.7, "LDA": -23.7, "HSE06": -21.1, "methods_agree_on_the_sign": "yes"}, "the zinc blende phase's energy over the wurtzite phase's, in meV per formula unit": {"r²SCAN+rVV10": 6.4, "r²SCAN": 6.2, "PBEsol": 5.9, "LDA": 6.1, "HSE06": 6.3, "methods_agree_on_the_sign": "yes"}, "the wurtzite phase's gap, in eV": {"r²SCAN+rVV10": -0.05, "r²SCAN": -0.05, "PBEsol": -0.04, "LDA": -0.05, "HSE06": -0.06, "methods_agree_on_the_sign": "yes"}, "the wurtzite phase's last filled and first empty levels, in eV": {"HSE06": [-0.03, -0.09]}}, "phases": {"wurtzite": {"search": "PET-MAD relaxed 51 starts, of which 51 kept this phase, and r²SCAN+rVV10 refined 2.", "r²SCAN+rVV10": {"a_A": 3.122, "c_A": 4.983, "c_over_a": 1.596, "mean_u": 0.3826, "least_and_most_buckling_of_a_column_A": [0.48, 0.6], "volume_per_cation_site_A3": 21.03, "by_element": {"Al": {"coordination": 4.0, "bond_A": 1.892, "bader_charge_e": 2.5}, "Sc": {"coordination": 4.0, "bond_A": 2.049, "bader_charge_e": 1.88}, "N": {"coordination": 4.0, "bond_A": 1.895, "bader_charge_e": -2.47}}}, "r²SCAN": {"a_A": 3.125, "c_A": 4.99}, "PBEsol": {"a_A": 3.131, "c_A": 4.991}, "LDA": {"a_A": 3.106, "c_A": 4.952}, "gap_eV": {"r²SCAN+rVV10": 4.84, "r²SCAN": 4.85, "PBEsol": 4.07, "LDA": 4.37, "HSE06": 5.57}}, "layered hexagonal (held flat)": {"r²SCAN+rVV10": {"a_A": 3.308, "c_A": 4.151, "c_over_a": 1.255, "mean_u": 0.5, "least_and_most_buckling_of_a_column_A": [0.0, 0.0], "volume_per_cation_site_A3": 19.67, "by_element": {"Al": {"coordination": 4.7, "bond_A": 1.949, "bader_charge_e": 2.53}, "Sc": {"coordination": 4.9, "bond_A": 2.078, "bader_charge_e": 1.88}, "N": {"coordination": 4.7, "bond_A": 1.953, "bader_charge_e": -2.5}}}, "r²SCAN": {"a_A": 3.311, "c_A": 4.157}, "PBEsol": {"a_A": 3.319, "c_A": 4.156}, "LDA": {"a_A": 3.294, "c_A": 4.116}, "gap_eV": {"r²SCAN+rVV10": 3.9, "r²SCAN": 3.92, "PBEsol": 3.23, "LDA": 3.48, "HSE06": 4.63}, "last_filled_and_first_empty_levels'_shifts_from_the_wurtzite_phase_eV": {"HSE06": [1.23, 0.29]}}, "rock salt": {"search": "PET-MAD relaxed 51 starts, of which 51 kept this phase, and r²SCAN+rVV10 refined 2.", "r²SCAN+rVV10": {"a_A": 4.058, "volume_per_cation_site_A3": 16.71, "by_element": {"Al": {"coordination": 6.0, "bond_A": 2.024, "bader_charge_e": 2.54}, "Sc": {"coordination": 6.0, "bond_A": 2.117, "bader_charge_e": 1.9}, "N": {"coordination": 6.0, "bond_A": 2.027, "bader_charge_e": -2.52}}}, "r²SCAN": {"a_A": 4.063}, "PBEsol": {"a_A": 4.068}, "LDA": {"a_A": 4.033}, "gap_eV": {"r²SCAN+rVV10": 4.05, "r²SCAN": 4.06, "PBEsol": 3.47, "LDA": 3.46, "HSE06": 4.96}, "last_filled_and_first_empty_levels'_shifts_from_the_wurtzite_phase_eV": {"HSE06": [0.95, 0.35]}}, "zinc blende": {"search": "PET-MAD relaxed 51 starts, of which 51 kept this phase, and r²SCAN+rVV10 refined 2.", "r²SCAN+rVV10": {"a_A": 4.386, "volume_per_cation_site_A3": 21.1, "by_element": {"Al": {"coordination": 4.0, "bond_A": 1.893, "bader_charge_e": 2.49}, "Sc": {"coordination": 4.0, "bond_A": 2.047, "bader_charge_e": 1.87}, "N": {"coordination": 4.0, "bond_A": 1.897, "bader_charge_e": -2.46}}}, "r²SCAN": {"a_A": 4.392}, "PBEsol": {"a_A": 4.396}, "LDA": {"a_A": 4.362}, "gap_eV": {"r²SCAN+rVV10": 3.89, "r²SCAN": 3.92, "PBEsol": 3.21, "LDA": 3.26, "HSE06": 4.55}, "last_filled_and_first_empty_levels'_shifts_from_the_wurtzite_phase_eV": {"HSE06": [-0.22, -1.24]}}}, "r²SCAN+rVV10_structure_of_the_wurtzite_phase": {"cell_A": [[9.366, 0.0, 0.0], [0.0, 10.815, 0.0], [0.0, 0.0, 9.967]], "fractional_positions": {"Al": "0.9998 0.0010 0.0001; 0.1657 0.2512 0.9999; 0.0015 0.1671 0.2504; 0.1660 0.4180 0.2501; 0.9978 0.9994 0.5004; 0.1654 0.2545 0.5004; 0.0004 0.1667 0.7497; 0.1666 0.4173 0.7503; 0.9997 0.4999 0.0000; 0.1665 0.7486 0.0003; 0.0020 0.6668 0.2504; 0.1630 0.9147 0.2471; 0.9983 0.4997 0.5003; 0.1637 0.7472 0.5002; 0.0004 0.6660 0.7502; 0.1659 0.9160 0.7533; 0.3328 0.0007 0.0017; 0.5003 0.2500 0.0001; 0.3317 0.1710 0.2478; 0.4994 0.4134 0.2502; 0.5012 0.2535 0.5002; 0.3330 0.1678 0.7530; 0.4991 0.4163 0.7503; 0.3333 0.4999 0.0002; 0.4966 0.7509 0.9973; 0.3306 0.6672 0.2504; 0.5006 0.9176 0.2472; 0.3334 0.5004 0.4996; 0.5022 0.7476 0.5035; 0.3325 0.6662 0.7497; 0.5006 0.9173 0.7532; 0.6676 0.0007 0.0000; 0.8339 0.2492 0.0002; 0.6667 0.1662 0.2498; 0.8345 0.4124 0.2500; 0.6693 0.9992 0.5000; 0.8334 0.2488 0.5001; 0.6666 0.1667 0.7499; 0.8343 0.4154 0.7505; 0.6670 0.4960 0.9974; 0.8369 0.7521 0.9977; 0.8363 0.9199 0.2503; 0.6683 0.4984 0.5038; 0.8343 0.7505 0.5031; 0.6673 0.6663 0.7517; 0.8336 0.9176 0.7502", "Sc": "0.3329 0.0006 0.4935; 0.6670 0.6662 0.2445", "N": "0.0009 0.0029 0.1899; 0.1651 0.2525 0.1900; 0.0011 0.1666 0.4418; 0.1651 0.4198 0.4409; 0.0007 0.0000 0.6914; 0.1668 0.2508 0.6915; 0.0005 0.1669 0.9402; 0.1666 0.4173 0.9410; 0.9987 0.5001 0.1911; 0.1664 0.7483 0.1902; 0.9978 0.6647 0.4416; 0.1529 0.9090 0.4359; 0.9997 0.4997 0.6910; 0.1663 0.7500 0.6911; 0.0007 0.6657 0.9399; 0.1661 0.9159 0.9443; 0.3313 0.0022 0.1964; 0.5000 0.2483 0.1901; 0.3329 0.1821 0.4364; 0.5017 0.4191 0.4415; 0.3329 0.0003 0.7016; 0.4998 0.2499 0.6913; 0.3327 0.1676 0.9437; 0.4985 0.4160 0.9401; 0.3339 0.4999 0.1917; 0.4862 0.7558 0.1849; 0.3336 0.6673 0.4420; 0.5135 0.9088 0.4362; 0.3332 0.4999 0.6904; 0.4998 0.7503 0.6947; 0.3321 0.6656 0.9395; 0.5004 0.9180 0.9431; 0.6679 0.0002 0.1902; 0.8347 0.2471 0.1912; 0.6660 0.1664 0.4413; 0.8332 0.4149 0.4414; 0.6665 0.0001 0.6911; 0.8334 0.2492 0.6907; 0.6668 0.1670 0.9408; 0.8349 0.4152 0.9403; 0.6671 0.4852 0.1859; 0.8471 0.7578 0.1863; 0.6689 0.6643 0.4528; 0.8337 0.9166 0.4415; 0.6671 0.4987 0.6947; 0.8341 0.7506 0.6941; 0.6672 0.6663 0.9460; 0.8337 0.9183 0.9398"}}, "run_times": ["one phase's search with PET-MAD, and its r²SCAN+rVV10 relaxations in our DFT code, 3 runs (96 atoms): 110 to 165 s each on 4 vCPUs (AMD EPYC).", "one phase's search with PET-MAD, and its r²SCAN+rVV10 relaxations in our DFT code, 3 runs (96 atoms): 93 to 113 s each on 8 vCPUs (AMD EPYC).", "one route's r²SCAN+rVV10 relaxations and elastic bands in our DFT code, with starts and steps from PET-MAD (96 atoms): 576 s on 4 vCPUs (AMD EPYC).", "r²SCAN+rVV10 single points in our DFT code, with a search for lower electronic states and Bader charges (96 atoms): 257 s on 16 vCPUs (AMD EPYC).", "the phases, bands and saddle relaxed again in r²SCAN, in our DFT code, with steps from PET-MAD (96 atoms): 259 s on 8 vCPUs (AMD EPYC).", "r²SCAN single points in our DFT code, with a search for lower electronic states (96 atoms): 133 s on 16 vCPUs (AMD EPYC).", "the phases, bands and saddle relaxed again in PBEsol, in our DFT code, with steps from PET-MAD (96 atoms): 353 s on 8 vCPUs (AMD EPYC).", "PBEsol single points in our DFT code, with a search for lower electronic states (96 atoms): 34 s on 16 vCPUs (AMD EPYC).", "the phases, bands and saddle relaxed again in LDA, in our DFT code, with steps from PET-MAD (96 atoms): 259 s on 8 vCPUs (AMD EPYC).", "LDA single points in our DFT code, with a search for lower electronic states (96 atoms): 28 s on 16 vCPUs (Intel Xeon).", "HSE06 single points in our DFT code, with a search for lower electronic states (96 atoms): 40 s on one H200."]}